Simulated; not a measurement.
{"formula": "Cu12Sb4S13", "space_group": "I-43m", "property": "the elastic constants, and the bulk, shear and Young's moduli", "method": {"name": "small strains, starting from the crystal as relaxed in r²SCAN+D4", "program": "our DFT code", "run_in": "r²SCAN+D4", "as_run": ["Our DFT code strained the relaxed crystal, in r²SCAN+D4."], "in_general": "The cell is strained slightly along each independent direction, its atoms are relaxed, and the elastic constants are read from the stresses, in the ground state's own method and magnetic order. The moduli are Hill's means for a dense polycrystal at 0 K. They say how a perfect crystal gives at first, and nothing of when it yields or breaks. Our DFT code, VASP or ABINIT gives the forces and stresses, and our own scripts fit the constants to them. Outside our DFT code they also relax the atoms, and they correct VASP's stress for its cutoff.", "caveats": ["The ground state's runs didn't search the filling of the open d or f shell, so a state of lower energy, perhaps with a gap, may have been missed."]}, "notes": ["Our DFT code strained the relaxed crystal, in r²SCAN+D4."], "caution": "Some of these results are doubtful; see the notes after them.", "structure": {"cell": {"a": 10.25}, "sites": [["Cu", "12d", 0.25, 0.5, 0], ["Cu", "12e", 0.2221, 0, 0], ["Sb", "8c", 0.2274, 0.2274, 0.2274], ["S", "2a", 0, 0, 0], ["S", "24g", 0.1165, 0.1165, 0.635]], "relaxed_in": "r²SCAN+D4", "starting_structure": "a measured one from the Crystallography Open Database"}, "values": {"bulk_modulus_in_GPa": null, "shear_modulus_in_GPa": null, "Young's_modulus_in_GPa": null}, "notes_on_the_results": {"notes": ["Stiffness: a strain of about 2% moves atoms by up to 0.46 Å, too far for the stresses to be taken as linear in it, so there are no reliable elastic constants. The crystal is very soft along that motion, or unstable. Atoms of the site Cu2 move furthest, one of them roughly along [10−1], under the strain ε₃ = −2%, ε₆ = +3%.", "A linear fit to the stresses all the same gives, in GPa, C₁₁ = 84.8, C₁₂ = 55.6, C₄₄ = 12.7 (atoms relaxed under strains of about 2%). Hill's mean of those gives a bulk modulus of 65.3 GPa and a shear modulus of 13.4 GPa. These numbers may be far off, and don't count as results."]}, "run_times": {"this_calculation": ["Our DFT code, r²SCAN+D4 relaxation in a fixed cell for the elastic constants, 3 runs (29 atoms, 8×8×8 k-mesh, spin-polarised): from 2.3 min (2 steps) to 77 min (12 steps) on 16 vCPUs (AMD EPYC), summing to 2.2 h."]}}